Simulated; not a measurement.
{"formula": "RbPb2Nb3O10", "space_group": "P4/mmm", "property": "refractive index and optical absorption", "method": {"name": "r²SCAN by independent particles, moved to HSE06's gap, without excitons, local fields, phonons or spin–orbit coupling", "program": "dft", "known_error": "In our tests on 54 crystals with direct gaps over 1.2 eV, it missed the refractive index measured below the gap by 3% on average, while Abbe numbers were about a quarter too high, and absorption near the edge was often only half the measured."}, "notes": ["If p, d or f levels of Pb form a band edge, spin–orbit coupling mixes them, which can brighten a weak or forbidden transition, though not one that parity forbids, and can shrink the spread between polarisations.", "The onsets share the error of HSE06's gap. In our tests on 25 oxides of early transition metals to which it gave 2 to 4 eV, HSE06 missed the measured gap, mostly an edge of absorption, by 0.4 eV on average, and was usually too wide.", "The remaining notes are on the crystal's structure and ground state.", "The gap in r²SCAN is typically 20 to 30% too narrow, by our tests."], "caution": "Some of these results are doubtful; see the notes after them.", "values": {"refractive_index_at_long_wavelengths": 2.22, "electronic_permittivity": 4.94, "refractive_index_at_589_nm": 2.3, "refractive_index_at_589_nm_by_polarisation": {"across c": 2.31, "along c": 2.29}, "birefringence_at_long_wavelengths": 0.001, "birefringence_at_589_nm": 0.013, "abbe_number": null, "onset_of_direct_absorption_at_1_per_μm_eV": 3.96, "onset_above_band_gap_eV": 1.49, "onset_of_direct_absorption_at_10_per_μm_eV": 4.4, "direct_absorption_at_589_nm_per_μm": 0, "efficiency_of_an_ideal_solar_cell_0.5_μm_thick_by_direct_absorption_percent": 0.1}, "structure": {"cell": {"a": 3.947, "c": 15.285}, "sites": [["Rb", "1a", 0, 0, 0], ["Pb", "2g", 0, 0, 0.353], ["Nb", "1d", 0.5, 0.5, 0.5], ["Nb", "2h", 0.5, 0.5, 0.2124], ["O", "2e", 0, 0.5, 0.5], ["O", "2h", 0.5, 0.5, 0.0973], ["O", "2h", 0.5, 0.5, 0.3706], ["O", "4i", 0, 0.5, 0.2375]], "relaxed_in": "r²SCAN", "starting_structure": "a calculated one, made by putting other elements into a structure from the Materials Project or the Crystallography Open Database and relaxing it with the learned potential PET-OMat"}, "ground_state": {"method": "r²SCAN", "program": "dft", "energy_above_hull_meV_per_atom": 12, "magnetic_order": "none"}, "notes_on_the_results": {"notes": ["Every transition is moved up by 0.87 eV, which makes the least direct gap 3.44 eV, as in HSE06. The band gap in HSE06 is 2.47 eV, and without phonons nothing is absorbed between the two.", "The transition across r²SCAN's least direct gap, at Γ, is forbidden or nearly so: its Kane energy 2|p|²/m is under 0.01 eV. The first transition at that point whose mean Kane energy is 1 eV or more lies 0.63 eV higher.", "Direct absorption that is under 1 per μm, but can still matter in a thick piece, begins at the least direct gap of 3.44 eV.", "Some polarisation reaches 1 per μm at 3.94 eV, and at 4.45 eV all of them do, a spread of 0.51 eV. By axis, it is first reached at 3.94 eV across c and 4.45 eV along c.", "Up to 10 eV, the mean ε₂, smoothed by 0.1 eV, has peaks of 7.6 at 6.5 eV and 6.0 at 8.9 eV.", "The mean index rises by 0.0604 from 656 to 486 nm, for an Abbe number of 21.6, which doesn't count, since with phonons the crystal would absorb some of that light across its indirect gap.", "Sunlight (AM1.5G) offers 6.5 mA/cm² above the band gap of 2.47 eV, of which a film 500 nm thick on a mirror, with no reflection at its front, absorbs 0.0 by direct transitions. With only the radiative loss of a perfect absorber with that gap, a film's efficiency would be 0.1%. With so indirect a gap a real film also absorbs with a phonon's help, as silicon does, and could be far more efficient."]}, "run_times": {"this_property": ["HSE06 single point with band energies (16 atoms, 36 k-points, bands at 3 k-points): 47 s on 16 vCPUs (Intel Xeon).", "r²SCAN single point with independent-particle optics (16 atoms, 64 k-points, 16-point k-mesh for the optics, 134 bands, k·p interpolation between the k-points): 93 s on 4 vCPUs (Intel Xeon).", "r²SCAN single point with independent-particle optics (16 atoms, 64 k-points, 1 k-point for the optics, 42 empty bands): 27 s on 4 vCPUs (Intel Xeon).", "Together these used 21 vCPU-minutes."]}}